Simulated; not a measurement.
{"formula": "UAu2Al", "space_group": "Pnma", "property": "plasma frequency and Fermi velocity", "method": {"name": "r²SCAN", "program": "The DFT code and BoltzTraP2 26.3.1", "known_error": "In our tests on 28 metals, its plasma frequencies missed the measured ones by 13% in the median and were mostly too high, most of all in the magnets Fe and FeSn, at 1.7 and 2.6 times the measured."}, "notes": ["BoltzTraP2 interpolated the bands from 1316 irreducible k-points. The sums over the Fermi surface are at 300 K, without spin–orbit coupling. The plasma frequency is Drude's, unscreened. All electrons are taken to have one mean free path λ, which isn't calculated. Correlations that make electrons heavier are left out.", "In reality an actinide's 5f bands are much changed by spin–orbit coupling and by correlation, which are left out, so these figures are only a rough guide wherever those bands reach the Fermi level.", "These are the figures of the magnetic order that is given, and can change much with that order.", "The remaining notes are on the crystal's structure and ground state.", "A partly filled 5f shell has several states in r²SCAN, and a calculation can end in one that is up to 0.1 eV per atom above the lowest, with another gap and another ranking of the magnetic orders. In our tests, r²SCAN's volumes for metals with moments on uranium ran from 4% too small to 7% too large.", "DFT can miss strong correlation in the 5f bands of uranium, so the real states at the Fermi level may be quite different.", "r²SCAN can give a metal moments that are too large, or that the real one lacks, and can choose the wrong order."], "caution": "The crystal's structure or ground state is in some doubt; see the notes after the results.", "values": {"plasma_frequency_eV": 2.0, "rms_fermi_velocity_1e5_m_per_s": 2.24, "resistivity_times_mean_free_path_1e-16_ohm_m2": 30.9, "lowest_plasma_frequency_eV": 1.84, "highest_plasma_frequency_eV": 2.23, "resistivity_times_mean_free_path_along_best_axis_1e-16_ohm_m2": 25.3, "resistivity_times_mean_free_path_along_worst_axis_1e-16_ohm_m2": 35.6}, "structure": {"cell": {"a": 8.456, "b": 6.94, "c": 5.632}, "sites": [["U", "4c", 0.0589, 0.25, 0.1559], ["Au", "8d", 0.1732, 0.0449, 0.6257], ["Al", "4c", 0.3901, 0.25, 0.8428]], "relaxed_in": "r²SCAN", "starting_structure": "a calculated one from the Materials Project"}, "ground_state": {"method": "r²SCAN", "program": "dft", "energy_above_hull_meV_per_atom": 44, "magnetic_order": "antiferromagnetic"}, "notes_on_the_results": {"notes": ["The plasma frequency is 2.23 eV along b, 1.92 along a and 1.84 along c, with a root mean square of 2.00. On their own k-mesh, these sums have 0.63 states per eV and atom at the Fermi level.", "The resistivity times λ is 25.3 × 10⁻¹⁶ Ω m² along b, 34.0 along a and 35.6 along c, with a harmonic mean of 30.9.", "The remaining notes are on the crystal's structure and ground state.", "The ground state's moments on uranium are the spins alone, without the orbital moments that spin–orbit coupling brings. The real moments on uranium, and their order, may be quite different, and in many such metals they vanish."]}, "run_times": {"this_property": ["r²SCAN single point with band energies, 9 runs (16 atoms, 280 k-points, spin-polarised): from 73 s (bands at 78 k-points) to 2.0 min (bands at 320 k-points) on 16 vCPUs (AMD EPYC), summing to 16 min.", "BoltzTraP2, band interpolation and Boltzmann transport, 4 runs (16 atoms): from 5 s (22 bands, 78 irreducible k-points) to 13 s (22 bands, 1,316 irreducible k-points) on 4 vCPUs (AMD EPYC), summing to 29 s.", "Together these used 4.2 vCPU-hours."]}}